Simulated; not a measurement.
{"formula": "Ca2GaSi2", "space_group": "C2/m", "property": "optical response and colour of a metal", "method": {"name": "r²SCAN", "program": "dft", "known_error": "In our tests on 21 metals, its reflectance near 633 nm missed the measured one by 4 percentage points in the median, but by 19 to 28 in copper, TiN and AuAl₂, and in an earlier test by 38 in VN."}, "notes": ["The spectrum is that of independent particles, without local fields or spin–orbit coupling. The free electrons' damping isn't calculated, but taken as 0.1 eV. The transitions between bands are smeared by 0.1 eV, and their lifetimes, which would smooth peaks and dips, are left out.", "A reflectance is a flat surface's at normal incidence, and the colour is that of its mirror reflection in daylight. They and ε are means over polarisations. The film is free-standing and has that mean ε, and the sunlight is AM1.5G. The sphere is far smaller than the wavelength, and a value for a range is a mean over photon energy. The dip is the lowest clear local minimum from 390 to 750 nm, and its place is only rough.", "The lowest plasmon is taken as the first energy at which ε₁ rises through zero with an ε₂ under 2, or under 5 if that zero is sharp. The strongest peak of energy loss can lie far higher. Over 8 eV ε₁ often grazes zero, so the plasmon can be many eV wide, and another zero could have counted. Its energy hasn't been tested against measurement."], "values": {"unscreened_plasma_energy_of_free_electrons_eV": 2.8, "least_unscreened_plasma_energy_over_polarisations_eV": 1.73, "polarisation_of_plasmon_and_onset": "in the direction in which the crystal conducts best", "lowest_plasmon_eV": 13.85, "interband_onset_eV": null, "reflectance_percent": {"450 nm": 44, "550 nm": 41, "633 nm": 37, "650 nm": 36}, "permittivity_at_633_nm": {"ε1": 8.7, "ε2": 10}, "dip_in_reflectance": {"wavelength_nm": 660, "reflectance_percent": 36}, "interband_ε2": {"0.5 eV": 25, "0.75 eV": 27, "1 eV": 19, "1.25 eV": 12, "1.5 eV": 11, "2 eV": 11, "3 eV": 14, "5 eV": 7.6}, "colour_CIELAB": {"L*": 70, "a*": -2, "b*": -4, "C*": 4}, "sunlight_absorbed_by_an_opaque_piece_percent": 55, "daylight_through_a_10_nm_film_percent": 32, "width_of_hyperbolic_range_eV": 0.15, "absorption_of_a_small_sphere_in_water_um2_per_um3": {"400 to 700 nm": 12, "700 to 1350 nm": 8.7}, "mean_interband_ε2_from_800_to_2500_nm": 18}, "structure": {"cell": {"a": 11.124, "b": 4.263, "c": 10.479, "beta": 115.64}, "sites": [["Ca", "4i", 0.108, 0, 0.409], ["Ca", "4i", 0.2828, 0, 0.8438], ["Ga", "4i", 0.4529, 0, 0.1935], ["Si", "4i", 0.048, 0, 0.9222], ["Si", "4i", 0.3933, 0, 0.3926]], "relaxed_in": "r²SCAN", "starting_structure": "a calculated one from the Alexandria database"}, "ground_state": {"method": "r²SCAN", "program": "dft", "energy_above_hull_meV_per_atom": 56, "magnetic_order": "none"}, "notes_on_the_results": {"notes": ["The free electrons' plasma energy is 2.80 eV (3.5 along b, 2.9 at 11° from a and 1.7 at 37° from c). The plasmon is given for light polarised in the direction in which the crystal conducts best. That polarisation's ε₁ first rises through zero at 1.37 eV, but with an ε₂ of 8.3 that is too damped to count as a plasmon. The lowest zero that is sharp, or has little loss, is the plasmon at 13.85 eV.", "Up to 8 eV, the mean ε₂ of the transitions between bands has a local peak of 16 at 3.2 eV. For light polarised in the direction in which the crystal conducts best, the ε₂ of the transitions between bands is already over 1 at 0.3 eV, the lowest energy that is looked at, so no onset is given. A clear window, in which it stays under 1 just above the plasmon, is looked for only where the plasmon lies under 5 eV.", "At 633 nm, depending on the polarisation, the reflectance runs from 33 to 42%, a contrast of 9 points.", "Between 0.5 and 5 eV, a small sphere of it in water absorbs with its most prominent peak at 1.26 eV, where its cross-section for each volume is 11 μm² per μm³ and ε is −2.8 + 8.7i for the polarisation that absorbs most. By 5 eV that cross-section has risen further, to 67. The sphere's plasmon needs ε₁ near −3.5 and a small ε₂.", "From 0.38 eV to 0.53 eV the crystal is hyperbolic: ε₁ is negative for one polarisation and positive for another, and in both larger in size than ε₂. The loss matters least at 0.44 eV, where ε is −68 + 53i along b and 29 + 25i nearly perpendicular to the ab plane. Its lower end is set by the positive ε₁, and just beyond it ε is 23 + 24i nearly perpendicular to the ab plane. Its upper end is set by the positive ε₁, and just beyond it ε is 32 + 32i nearly perpendicular to the ab plane."]}, "run_times": {"this_property": ["r²SCAN single point with independent-particle optics (10 atoms, 288 k-points, 144-point k-mesh for the optics, 126 bands, k·p interpolation between the k-points): 78 s on 16 vCPUs (Intel Xeon)."]}}